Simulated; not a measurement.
{"formula": "C6H6CdCl2N4", "space_group": "P2_1/c", "property": "refractive index and optical absorption", "method": {"name": "r²SCAN+rVV10 by independent particles, moved to HSE06's gap, without excitons, local fields, phonons or spin–orbit coupling", "program": "dft", "known_error": "In our tests on 54 crystals with direct gaps over 1.2 eV, it missed the refractive index measured below the gap by 3% on average, while Abbe numbers were about a quarter too high, and absorption near the edge was often only half the measured."}, "notes": ["Local fields would lower the index and the absorption most for light polarised perpendicular to its chains.", "The onsets rest on HSE06's gap, which is too narrow in such halides, and leave out excitons, which lower a real edge and so take back part of that error. In our tests on five, that gap lay from 1.5 eV under the measured edge of absorption to 0.3 above it.", "Coordinates of k are in the reciprocal axes of the conventional cell.", "The remaining notes are on the crystal's structure and ground state.", "The gap in r²SCAN+rVV10 is typically 20 to 30% too narrow, by our tests."], "structure": {"cell": {"a": 14.754, "b": 8.771, "c": 6.994, "beta": 97.07}, "sites": [["Cd", "4e", 0.2347, 0.1466, 0.0898], ["C", "4e", 0.0821, 0.6464, 0.4296], ["C", "4e", 0.0851, 0.6977, 0.9384], ["C", "4e", 0.2136, 0.7068, 0.5813], ["C", "4e", 0.3029, 0.6833, 0.6842], ["C", "4e", 0.4215, 0.5578, 0.8094], ["C", "4e", 0.4413, 0.7095, 0.8376], ["N", "4e", 0.1624, 0.5881, 0.5173], ["N", "4e", 0.1689, 0.6614, 0.0342], ["N", "4e", 0.3353, 0.5427, 0.7152], ["N", "4e", 0.3652, 0.7128, 0.258], ["H", "4e", 0.0274, 0.575, 0.3645], ["H", "4e", 0.0364, 0.6117, 0.8864], ["H", "4e", 0.1914, 0.5528, 0.0592], ["H", "4e", 0.3571, 0.5966, 0.257], ["H", "4e", 0.4631, 0.0405, 0.3508], ["H", "4e", 0.5011, 0.7327, 0.4063], ["Cl", "4e", 0.1301, 0.178, 0.373], ["Cl", "4e", 0.3345, 0.1417, 0.7807]], "relaxed_in": "r²SCAN+rVV10", "starting_structure": "a measured one from the Crystallography Open Database"}, "values": {"refractive_index_at_long_wavelengths": 1.82, "electronic_permittivity": 3.33, "refractive_index_at_589_nm": 1.88, "refractive_index_at_589_nm_by_polarisation": {"at 23° from c": 1.63, "along b": 1.87, "at 30° from a": 2.12}, "birefringence_at_long_wavelengths": 0.403, "birefringence_at_589_nm": 0.489, "abbe_number": 18, "onset_of_direct_absorption_at_1_per_μm_eV": 4.23, "onset_above_band_gap_eV": 0.01, "onset_of_direct_absorption_at_10_per_μm_eV": 4.23, "direct_absorption_at_589_nm_per_μm": 0, "efficiency_of_an_ideal_solar_cell_0.5_μm_thick_by_direct_absorption_percent": 0.0}, "ground_state": {"method": "r²SCAN+rVV10", "program": "dft", "energy_above_hull_meV_per_atom": 156, "magnetic_order": "none"}, "notes_on_the_results": {"notes": ["Every transition is moved up by 0.76 eV, which makes the least direct gap 4.23 eV, as in HSE06. That is also its band gap, to within 0.02 eV.", "The transition across r²SCAN+rVV10's least direct gap, at a point near k = (0.49, 0, −0.35), is allowed: its Kane energy 2|p|²/m is 1.87 eV, as a mean over polarisations. That is summed over the 2 transitions within about 0.03 eV of the lowest. Another strong transition lies only 0.08 eV higher, and isn't counted.", "The polarisations' onsets lie close together: their spread, from where one reaches 1 per μm to where all do, is 0.01 eV.", "Up to 11 eV, the mean ε₂, smoothed by 0.1 eV, has 5 peaks, of which the lowest in energy and the most prominent are 10 at 4.3 eV, 2.3 at 6.4 eV, 3.8 at 8.4 eV and 2.7 at 10.2 eV."]}, "run_times": {"this_property": ["HSE06 single point with band energies (76 atoms, 8 k-points, bands at 6 k-points): 43 s on 32 vCPUs (AMD EPYC).", "r²SCAN+rVV10 single point with independent-particle optics (76 atoms, 24 k-points, 12-point k-mesh for the optics, 371 bands, k·p interpolation between the k-points): 62 s on 16 vCPUs (AMD EPYC).", "r²SCAN+rVV10 single point with independent-particle optics (76 atoms, 24 k-points, 1 k-point for the optics, 112 empty bands): 43 s on 16 vCPUs (AMD EPYC).", "Together these used 51 vCPU-minutes."]}}